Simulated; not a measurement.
{"formula": "CeCmBr6", "space_group": "Amm2", "property": "band gap", "method": {"name": "HSE06, without phonons or spin–orbit coupling", "program": "dft", "known_error": "We have no test on such magnets, and in our tests on four magnetic dioxides of actinides HSE06 missed the measured gap by 0.3 eV on average."}, "notes": ["Whether the gap is direct is judged in the zone of the magnetic cell, which is twice as large as the crystal's primitive cell and folds its bands.", "HSE06 with spin–orbit coupling isn't set up here for magnets.", "Spin–orbit coupling, which is left out, splits a partly filled f shell, and may change this gap markedly.", "The remaining notes are on the crystal's structure and ground state.", "Nearly all the compounds of Cm from which the hull is built are copies of like elements' compounds, so a missing competing phase is likelier than usual.", "r²SCAN leaves the 4f electron of trivalent Ce at the Fermi level, which can make an insulator a metal. A partly filled 4f shell has several states in r²SCAN, and a calculation can end in one that is up to 0.1 eV per atom above the lowest.", "r²SCAN+rVV10 can choose the wrong magnetic order, or give one to a crystal that really has none."], "caution": "The crystal's structure or ground state is in some doubt; see the notes after the results.", "structure": {"cell": {"a": 9.154, "b": 4.118, "c": 12.629}, "sites": [["Ce", "2a", 0, 0, 0], ["Cm", "2b", 0.5, 0, 0.4849], ["Br", "2a", 0, 0, 0.6644], ["Br", "2b", 0.5, 0, 0.8247], ["Br", "4c", 0.1874, 0, 0.3865], ["Br", "4c", 0.3171, 0, 0.0971]], "relaxed_in": "r²SCAN+rVV10", "starting_structure": "a guess, made by putting other elements into another crystal's structure, with its cell estimated from like compounds, by learned potentials and a fit to DFT's volumes"}, "values": {"band_gap_eV": 3.82, "gap_type": "indirect", "least_direct_gap_eV": 4.03, "band_gap_with_spin_orbit_eV": null}, "ground_state": {"method": "r²SCAN+rVV10", "program": "dft", "energy_above_hull_meV_per_atom": 6, "band_gap_eV": 1.02, "magnetic_order": "antiferromagnetic", "kind_of_order_is_decided_in_this_method": false}, "notes_on_the_results": {"notes": ["The remaining notes are on the crystal's structure and ground state.", "The magnetic order is undecided, since the lowest states are too close to rank with confidence."]}, "run_times": {"this_property": ["HSE06 single point with band energies (16 atoms, 20 k-points, bands at 8 k-points, spin-polarised): 42 min on 16 vCPUs (Intel Xeon)."]}}